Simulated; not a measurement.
{"series": "Short-range repulsion between Ne and another atom", "what_changes": "the other atom's element", "about": "These values are gathered from the members' own records, and the series may have further members that aren't given here. A pair of members is compared in the methods that have both. The methods disagree on it if two put it in opposite orders, each by more than any stated margin, and it's otherwise too close to tell if one is within that margin. Signs are counted likewise. A percentage is null where the mean size is within the margin. Agreement between methods doesn't show that they're right.", "quantities": [{"quantity": "the closest approach at 10 eV, in Å", "methods_and_checks": [{"for": ["H", "He", "Li", "Be", "B", "C", "N", "O", "F", "Ne", "Na", "Mg", "Al", "Si", "P", "S", "Cl", "K", "Ca", "Sc", "Ti", "V", "Cr", "Mn", "Fe", "Co", "Ni", "Cu", "Zn", "Ga", "Ge", "As", "Se", "Br", "Kr", "Rb", "Sr", "Y", "Zr", "Nb", "Ru", "Rh", "Pd", "Ag", "Cd", "In", "Sn", "Sb", "Te", "I", "Xe", "Cs", "Ba", "La", "Lu", "Hf", "Ta", "W", "Re", "Os", "Ir", "Pt", "Au", "Hg", "Tl", "Pb", "Bi"], "about": "All-electron calculations in PySCF, spin-unrestricted, with scalar relativity (spin-free X2C), Gaussian nuclei, density fitting and no spin–orbit coupling. The basis is Dyall's uncontracted all-electron triple-zeta one, to which we added even-tempered diffuse functions, and d and f functions in its gaps. It has no counterpoise correction. Of the functionals, r²SCAN is the main one, and only ωB97M-V has a term for dispersion. At each distance r²SCAN searched the spins and the numbers of filled σ, π, δ and φ orbitals, in the like double-zeta basis, with real orbitals and the symmetry C2v. It moved one electron at a time, tried the neighbouring distances' configurations and orbitals, and tried opposite spins on the two atoms. The other methods ranked up to twelve of its configurations within 2 eV of its lowest, in that basis. Its own lowest few and each of theirs were then run in the triple-zeta basis, where each method gives its lowest. They all start from r²SCAN's orbitals, so they can miss a state that it puts higher or lacks, as where Hartree–Fock would part the two spins further, or slide into another of the same symmetry. No solution's stability was tested, so one may be a saddle point, and too high. For each free atom, up to eight within 2 eV were run in every method. A d-block atom was also run from every high-spin filling of its s and d orbitals, and of their hybrids. Under about 100 eV, Hartree–Fock then made a like search of its own for the pair, and gives the lower of its two results. MP2 and CCSD(T) weren't run on that search's states. The turning point of a head-on collision with that energy in the centre-of-mass frame, by interpolating each method's energies. MP2 and CCSD(T) freeze the inner shells of heavy pairs. Hartree–Fock has no correlation, so it's also tallied apart. Pairs of noble gases missed our check against 26 curves of 14 pairs, which were fitted to the scattering of fast beams between 1954 and 1974, and mostly come from one review (Leonas, Sov. Phys. Usp. 15, 266 (1973)). At the middles of those curves, from 0.4 to 78 eV, r²SCAN's closest approach is off by a mean 5.4% (the mark was 5%, the signed mean is +3.7% and the worst 13%), CCSD(T)'s by 5.4% and the ZBL formula's by 9.7%. In its changes between pairs, of a mean 0.61 Å, r²SCAN is off by 21% (the mark was a third), with the right sign in 219 of the 222 over 0.1 Å. Other pairs are unchecked."}, {"for": ["Tc"], "about": "All-electron calculations in PySCF, spin-unrestricted, with scalar relativity (spin-free X2C), Gaussian nuclei, density fitting and no spin–orbit coupling. The basis is Dyall's uncontracted all-electron triple-zeta one, to which we added even-tempered diffuse functions, and d and f functions in its gaps. It has no counterpoise correction. Of the functionals, r²SCAN is the main one, and only ωB97M-V has a term for dispersion. At each distance r²SCAN searched the spins and the numbers of filled σ, π, δ and φ orbitals, in the like double-zeta basis, with real orbitals and the symmetry C2v. It moved one electron at a time, tried the neighbouring distances' configurations and orbitals, and tried opposite spins on the two atoms. The other methods ranked up to twelve of its configurations within 2 eV of its lowest, in that basis. Its own lowest few and each of theirs were then run in the triple-zeta basis, where each method gives its lowest. They all start from r²SCAN's orbitals, so they can miss a state that it puts higher or lacks, as where Hartree–Fock would part the two spins further, or slide into another of the same symmetry. No solution's stability was tested, so one may be a saddle point, and too high. For each free atom, up to eight within 2 eV were run in every method. A d-block atom was also run from every high-spin filling of its s and d orbitals, and of their hybrids. Under about 100 eV, Hartree–Fock then made a like search of its own for the pair, and gives the lower of its two results. MP2 and CCSD(T) weren't run on that search's states. Since r²SCAN doesn't keep Tc's d⁵s², every method, with MP2 and CCSD(T), was also run under about 15 eV from the free atoms' Hartree–Fock orbitals, with Tc in that state and any spins opposed, and gives its lowest result. The turning point of a head-on collision with that energy in the centre-of-mass frame, by interpolating each method's energies. MP2 and CCSD(T) freeze the inner shells of heavy pairs. Hartree–Fock has no correlation, so it's also tallied apart. Pairs of noble gases missed our check against 26 curves of 14 pairs, which were fitted to the scattering of fast beams between 1954 and 1974, and mostly come from one review (Leonas, Sov. Phys. Usp. 15, 266 (1973)). At the middles of those curves, from 0.4 to 78 eV, r²SCAN's closest approach is off by a mean 5.4% (the mark was 5%, the signed mean is +3.7% and the worst 13%), CCSD(T)'s by 5.4% and the ZBL formula's by 9.7%. In its changes between pairs, of a mean 0.61 Å, r²SCAN is off by 21% (the mark was a third), with the right sign in 219 of the 222 over 0.1 Å. Other pairs are unchecked."}], "members": [{"member": "H", "r²SCAN": 0.668, "LDA": 0.659, "PBE0": 0.667, "ωB97M-V": 0.668, "Hartree–Fock": 0.671, "MP2": 0.671, "CCSD(T)": 0.67}, {"member": "He", "r²SCAN": 1.008, "LDA": 0.991, "PBE0": 1.006, "ωB97M-V": 1.007, "Hartree–Fock": 1.019, "MP2": 1.01, "CCSD(T)": 1.01}, {"member": "Li", "r²SCAN": 0.99, "LDA": 0.978, "PBE0": 0.989, "ωB97M-V": 0.99, "Hartree–Fock": 0.994, "MP2": 0.991, "CCSD(T)": 0.99}, {"member": "Be", "r²SCAN": 0.982, "LDA": 0.969, "PBE0": 0.982, "ωB97M-V": 0.984, "Hartree–Fock": 0.988, "MP2": 0.985, "CCSD(T)": 0.987}, {"member": "B", "r²SCAN": 1.003, "LDA": 0.985, "PBE0": 1.003, "ωB97M-V": 1.005, "Hartree–Fock": 1.016, "MP2": 1.009, "CCSD(T)": 1.011}, {"member": "C", "r²SCAN": 1.026, "LDA": 1.005, "PBE0": 1.025, "ωB97M-V": 1.03, "Hartree–Fock": 1.046, "MP2": 1.035, "CCSD(T)": 1.037}, {"member": "N", "r²SCAN": 1.106, "LDA": 1.072, "PBE0": 1.101, "ωB97M-V": 1.103, "Hartree–Fock": 1.167, "MP2": 1.121, "CCSD(T)": 1.12}, {"member": "O", "r²SCAN": 1.08, "LDA": 1.043, "PBE0": 1.077, "ωB97M-V": 1.076, "Hartree–Fock": 1.134, "MP2": 1.083, "CCSD(T)": 1.085}, {"member": "F", "r²SCAN": 1.187, "LDA": 1.163, "PBE0": 1.188, "ωB97M-V": 1.191, "Hartree–Fock": 1.215, "MP2": 1.194, "CCSD(T)": 1.195}, {"member": "Ne", "r²SCAN": 1.289, "LDA": 1.275, "PBE0": 1.288, "ωB97M-V": 1.289, "Hartree–Fock": 1.295, "MP2": 1.289, "CCSD(T)": 1.289}, {"member": "Na", "r²SCAN": 1.257, "LDA": 1.244, "PBE0": 1.256, "ωB97M-V": 1.258, "Hartree–Fock": 1.26, "MP2": 1.257, "CCSD(T)": 1.256}, {"member": "Mg", "r²SCAN": 1.242, "LDA": 1.23, "PBE0": 1.243, "ωB97M-V": 1.246, "Hartree–Fock": 1.247, "MP2": 1.243, "CCSD(T)": 1.243}, {"member": "Al", "r²SCAN": 1.233, "LDA": 1.221, "PBE0": 1.235, "ωB97M-V": 1.237, "Hartree–Fock": 1.239, "MP2": 1.237, "CCSD(T)": 1.236}, {"member": "Si", "r²SCAN": 1.233, "LDA": 1.22, "PBE0": 1.235, "ωB97M-V": 1.238, "Hartree–Fock": 1.241, "MP2": 1.239, "CCSD(T)": 1.239}, {"member": "P", "r²SCAN": 1.283, "LDA": 1.258, "PBE0": 1.281, "ωB97M-V": 1.278, "Hartree–Fock": 1.309, "MP2": 1.293, "CCSD(T)": 1.29}, {"member": "S", "r²SCAN": 1.273, "LDA": 1.245, "PBE0": 1.271, "ωB97M-V": 1.267, "Hartree–Fock": 1.301, "MP2": 1.275, "CCSD(T)": 1.275}, {"member": "Cl", "r²SCAN": 1.366, "LDA": 1.337, "PBE0": 1.364, "ωB97M-V": 1.367, "Hartree–Fock": 1.395, "MP2": 1.373, "CCSD(T)": 1.374}, {"member": "K", "r²SCAN": 1.451, "LDA": 1.429, "PBE0": 1.45, "ωB97M-V": 1.454, "Hartree–Fock": 1.473, "MP2": 1.457, "CCSD(T)": 1.458}, {"member": "Ca", "r²SCAN": 1.406, "LDA": 1.384, "PBE0": 1.408, "ωB97M-V": 1.413, "Hartree–Fock": 1.434, "MP2": 1.417, "CCSD(T)": 1.418}, {"member": "Sc", "r²SCAN": 1.369, "LDA": 1.346, "PBE0": 1.371, "ωB97M-V": 1.376, "Hartree–Fock": 1.4, "MP2": 1.381, "CCSD(T)": 1.381}, {"member": "Ti", "r²SCAN": 1.361, "LDA": 1.324, "PBE0": 1.355, "ωB97M-V": 1.36, "Hartree–Fock": 1.392, "MP2": 1.364, "CCSD(T)": 1.364}, {"member": "V", "r²SCAN": 1.346, "LDA": 1.321, "PBE0": 1.347, "ωB97M-V": 1.343, "Hartree–Fock": 1.373, "MP2": 1.349, "CCSD(T)": 1.347}, {"member": "Cr", "r²SCAN": 1.346, "LDA": 1.32, "PBE0": 1.345, "ωB97M-V": 1.337, "Hartree–Fock": 1.364, "MP2": 1.352, "CCSD(T)": 1.34}, {"member": "Mn", "r²SCAN": 1.348, "LDA": 1.322, "PBE0": 1.354, "ωB97M-V": 1.358, "Hartree–Fock": 1.378, "MP2": 1.363, "CCSD(T)": 1.361}, {"member": "Fe", "r²SCAN": 1.316, "LDA": 1.29, "PBE0": 1.323, "ωB97M-V": 1.327, "Hartree–Fock": 1.352, "MP2": 1.332, "CCSD(T)": 1.329}, {"member": "Co", "r²SCAN": 1.294, "LDA": 1.265, "PBE0": 1.303, "ωB97M-V": 1.304, "Hartree–Fock": 1.348, "MP2": 1.312, "CCSD(T)": 1.309}, {"member": "Ni", "r²SCAN": 1.269, "LDA": 1.239, "PBE0": 1.274, "ωB97M-V": 1.275, "Hartree–Fock": 1.33, "MP2": 1.294, "CCSD(T)": 1.272}, {"member": "Cu", "r²SCAN": 1.282, "LDA": 1.269, "PBE0": 1.29, "ωB97M-V": 1.291, "Hartree–Fock": 1.304, "MP2": 1.326, "CCSD(T)": 1.294}, {"member": "Zn", "r²SCAN": 1.33, "LDA": 1.316, "PBE0": 1.334, "ωB97M-V": 1.336, "Hartree–Fock": 1.34, "MP2": 1.335, "CCSD(T)": 1.335}, {"member": "Ga", "r²SCAN": 1.332, "LDA": 1.319, "PBE0": 1.337, "ωB97M-V": 1.339, "Hartree–Fock": 1.342, "MP2": 1.338, "CCSD(T)": 1.338}, {"member": "Ge", "r²SCAN": 1.333, "LDA": 1.32, "PBE0": 1.337, "ωB97M-V": 1.341, "Hartree–Fock": 1.344, "MP2": 1.34, "CCSD(T)": 1.34}, {"member": "As", "r²SCAN": 1.378, "LDA": 1.354, "PBE0": 1.38, "ωB97M-V": 1.378, "Hartree–Fock": 1.405, "MP2": 1.389, "CCSD(T)": 1.385}, {"member": "Se", "r²SCAN": 1.37, "LDA": 1.344, "PBE0": 1.369, "ωB97M-V": 1.369, "Hartree–Fock": 1.395, "MP2": 1.372, "CCSD(T)": 1.372}, {"member": "Br", "r²SCAN": 1.449, "LDA": 1.423, "PBE0": 1.448, "ωB97M-V": 1.452, "Hartree–Fock": 1.473, "MP2": 1.454, "CCSD(T)": 1.456}, {"member": "Kr", "r²SCAN": 1.568, "LDA": 1.541, "PBE0": 1.564, "ωB97M-V": 1.567, "Hartree–Fock": 1.589, "MP2": 1.569, "CCSD(T)": 1.571}, {"member": "Rb", "r²SCAN": 1.541, "LDA": 1.517, "PBE0": 1.539, "ωB97M-V": 1.542, "Hartree–Fock": 1.562, "MP2": 1.545, "CCSD(T)": 1.546}, {"member": "Sr", "r²SCAN": 1.508, "LDA": 1.486, "PBE0": 1.508, "ωB97M-V": 1.513, "Hartree–Fock": 1.533, "MP2": 1.515, "CCSD(T)": 1.517}, {"member": "Y", "r²SCAN": 1.478, "LDA": 1.454, "PBE0": 1.477, "ωB97M-V": 1.482, "Hartree–Fock": 1.502, "MP2": 1.484, "CCSD(T)": 1.484}, {"member": "Zr", "r²SCAN": 1.467, "LDA": 1.431, "PBE0": 1.46, "ωB97M-V": 1.462, "Hartree–Fock": 1.49, "MP2": 1.466, "CCSD(T)": 1.467}, {"member": "Nb", "r²SCAN": 1.464, "LDA": 1.438, "PBE0": 1.463, "ωB97M-V": 1.459, "Hartree–Fock": 1.488, "MP2": 1.463, "CCSD(T)": 1.459}, {"member": "Tc", "r²SCAN": 1.459, "LDA": 1.429, "PBE0": 1.459, "ωB97M-V": 1.461, "Hartree–Fock": 1.509, "MP2": 1.474, "CCSD(T)": 1.471}, {"member": "Ru", "r²SCAN": 1.448, "LDA": 1.415, "PBE0": 1.451, "ωB97M-V": 1.446, "Hartree–Fock": 1.492, "MP2": 1.448, "CCSD(T)": 1.45}, {"member": "Rh", "r²SCAN": 1.432, "LDA": 1.397, "PBE0": 1.43, "ωB97M-V": 1.426, "Hartree–Fock": 1.473, "MP2": 1.427, "CCSD(T)": 1.432}, {"member": "Pd", "r²SCAN": 1.419, "LDA": 1.4, "PBE0": 1.426, "ωB97M-V": 1.433, "Hartree–Fock": 1.448, "MP2": 1.423, "CCSD(T)": 1.424}, {"member": "Ag", "r²SCAN": 1.459, "LDA": 1.441, "PBE0": 1.464, "ωB97M-V": 1.466, "Hartree–Fock": 1.48, "MP2": 1.462, "CCSD(T)": 1.464}, {"member": "Cd", "r²SCAN": 1.491, "LDA": 1.475, "PBE0": 1.493, "ωB97M-V": 1.494, "Hartree–Fock": 1.502, "MP2": 1.495, "CCSD(T)": 1.495}, {"member": "In", "r²SCAN": 1.483, "LDA": 1.467, "PBE0": 1.486, "ωB97M-V": 1.487, "Hartree–Fock": 1.494, "MP2": 1.487, "CCSD(T)": 1.487}, {"member": "Sn", "r²SCAN": 1.474, "LDA": 1.46, "PBE0": 1.478, "ωB97M-V": 1.48, "Hartree–Fock": 1.486, "MP2": 1.48, "CCSD(T)": 1.479}, {"member": "Sb", "r²SCAN": 1.509, "LDA": 1.484, "PBE0": 1.509, "ωB97M-V": 1.507, "Hartree–Fock": 1.533, "MP2": 1.518, "CCSD(T)": 1.513}, {"member": "Te", "r²SCAN": 1.497, "LDA": 1.471, "PBE0": 1.496, "ωB97M-V": 1.496, "Hartree–Fock": 1.52, "MP2": 1.498, "CCSD(T)": 1.497}, {"member": "I", "r²SCAN": 1.55, "LDA": 1.526, "PBE0": 1.55, "ωB97M-V": 1.553, "Hartree–Fock": 1.572, "MP2": 1.554, "CCSD(T)": 1.555}, {"member": "Xe", "r²SCAN": 1.652, "LDA": 1.623, "PBE0": 1.649, "ωB97M-V": 1.651, "Hartree–Fock": 1.676, "MP2": 1.653, "CCSD(T)": 1.655}, {"member": "Cs", "r²SCAN": 1.631, "LDA": 1.605, "PBE0": 1.629, "ωB97M-V": 1.633, "Hartree–Fock": 1.656, "MP2": 1.636, "CCSD(T)": 1.637}, {"member": "Ba", "r²SCAN": 1.602, "LDA": 1.577, "PBE0": 1.602, "ωB97M-V": 1.607, "Hartree–Fock": 1.631, "MP2": 1.61, "CCSD(T)": 1.611}, {"member": "La", "r²SCAN": 1.578, "LDA": 1.544, "PBE0": 1.576, "ωB97M-V": 1.576, "Hartree–Fock": 1.613, "MP2": 1.582, "CCSD(T)": 1.584}, {"member": "Lu", "r²SCAN": 1.466, "LDA": 1.448, "PBE0": 1.472, "ωB97M-V": 1.477, "Hartree–Fock": 1.493, "MP2": 1.472, "CCSD(T)": 1.476}, {"member": "Hf", "r²SCAN": 1.46, "LDA": 1.438, "PBE0": 1.466, "ωB97M-V": 1.469, "Hartree–Fock": 1.492, "MP2": 1.466, "CCSD(T)": 1.468}, {"member": "Ta", "r²SCAN": 1.464, "LDA": 1.439, "PBE0": 1.466, "ωB97M-V": 1.47, "Hartree–Fock": 1.493, "MP2": 1.466, "CCSD(T)": 1.47}, {"member": "W", "r²SCAN": 1.475, "LDA": 1.444, "PBE0": 1.474, "ωB97M-V": 1.466, "Hartree–Fock": 1.508, "MP2": 1.47, "CCSD(T)": 1.468}, {"member": "Re", "r²SCAN": 1.487, "LDA": 1.464, "PBE0": 1.496, "ωB97M-V": 1.503, "Hartree–Fock": 1.533, "MP2": 1.504, "CCSD(T)": 1.505}, {"member": "Os", "r²SCAN": 1.47, "LDA": 1.442, "PBE0": 1.474, "ωB97M-V": 1.479, "Hartree–Fock": 1.513, "MP2": 1.478, "CCSD(T)": 1.48}, {"member": "Ir", "r²SCAN": 1.454, "LDA": 1.424, "PBE0": 1.456, "ωB97M-V": 1.458, "Hartree–Fock": 1.497, "MP2": 1.453, "CCSD(T)": 1.459}, {"member": "Pt", "r²SCAN": 1.437, "LDA": 1.413, "PBE0": 1.441, "ωB97M-V": 1.444, "Hartree–Fock": 1.475, "MP2": 1.432, "CCSD(T)": 1.438}, {"member": "Au", "r²SCAN": 1.488, "LDA": 1.473, "PBE0": 1.496, "ωB97M-V": 1.499, "Hartree–Fock": 1.512, "MP2": 1.491, "CCSD(T)": 1.493}, {"member": "Hg", "r²SCAN": 1.558, "LDA": 1.54, "PBE0": 1.56, "ωB97M-V": 1.56, "Hartree–Fock": 1.57, "MP2": 1.562, "CCSD(T)": 1.563}, {"member": "Tl", "r²SCAN": 1.552, "LDA": 1.534, "PBE0": 1.554, "ωB97M-V": 1.555, "Hartree–Fock": 1.564, "MP2": 1.555, "CCSD(T)": 1.555}, {"member": "Pb", "r²SCAN": 1.544, "LDA": 1.527, "PBE0": 1.546, "ωB97M-V": 1.548, "Hartree–Fock": 1.556, "MP2": 1.548, "CCSD(T)": 1.548}, {"member": "Bi", "r²SCAN": 1.577, "LDA": 1.55, "PBE0": 1.576, "ωB97M-V": 1.573, "Hartree–Fock": 1.603, "MP2": 1.583, "CCSD(T)": 1.58}], "agreement": {"margin": 0.005, "all methods but Hartree–Fock": {"on_each_member's_sign": {"agree": 68, "disagree": 0}, "on_each_pair's_order": {"agree": 2160, "disagree": 18, "too_close_to_tell": 100}}, "all methods": {"on_each_member's_sign": {"agree": 68, "disagree": 0}, "on_each_pair's_order": {"agree": 2106, "disagree": 58, "too_close_to_tell": 114}}, "LDA against r²SCAN": {"on_each_member's_sign": {"agree": 68, "disagree": 0}, "on_each_pair's_order": {"agree": 2185, "disagree": 2, "too_close_to_tell": 91}, "mean_difference": -0.0228, "mean_absolute_difference_as_percent_of_the_mean_size": 1.7, "mean_absolute_difference_in_changes_between_members_as_percent_of_their_mean_size": 4.2}, "PBE0 against r²SCAN": {"on_each_member's_sign": {"agree": 68, "disagree": 0}, "on_each_pair's_order": {"agree": 2207, "disagree": 1, "too_close_to_tell": 70}, "mean_difference": 0.00109, "mean_absolute_difference_as_percent_of_the_mean_size": 0.2, "mean_absolute_difference_in_changes_between_members_as_percent_of_their_mean_size": 2.0}, "ωB97M-V against r²SCAN": {"on_each_member's_sign": {"agree": 68, "disagree": 0}, "on_each_pair's_order": {"agree": 2191, "disagree": 4, "too_close_to_tell": 83}, "mean_difference": 0.00266, "mean_absolute_difference_as_percent_of_the_mean_size": 0.3, "mean_absolute_difference_in_changes_between_members_as_percent_of_their_mean_size": 3.1}, "MP2 against r²SCAN": {"on_each_member's_sign": {"agree": 68, "disagree": 0}, "on_each_pair's_order": {"agree": 2200, "disagree": 4, "too_close_to_tell": 74}, "mean_difference": 0.0059, "mean_absolute_difference_as_percent_of_the_mean_size": 0.5, "mean_absolute_difference_in_changes_between_members_as_percent_of_their_mean_size": 3.5}, "CCSD(T) against r²SCAN": {"on_each_member's_sign": {"agree": 68, "disagree": 0}, "on_each_pair's_order": {"agree": 2196, "disagree": 2, "too_close_to_tell": 80}, "mean_difference": 0.00528, "mean_absolute_difference_as_percent_of_the_mean_size": 0.4, "mean_absolute_difference_in_changes_between_members_as_percent_of_their_mean_size": 2.7}, "Hartree–Fock against r²SCAN": {"on_each_member's_sign": {"agree": 68, "disagree": 0}, "on_each_pair's_order": {"agree": 2151, "disagree": 31, "too_close_to_tell": 96}, "mean_difference": 0.0249, "mean_absolute_difference_as_percent_of_the_mean_size": 1.8, "mean_absolute_difference_in_changes_between_members_as_percent_of_their_mean_size": 7.9}}}, {"quantity": "the closest approach at 100 eV, in Å", "methods_and_checks": [{"for": ["H", "He", "Li", "Be", "B", "C", "N", "O", "F", "Ne", "Na", "Mg", "Al", "Si", "P", "S", "Cl", "K", "Ca", "Sc", "Ti", "V", "Cr", "Mn", "Fe", "Co", "Ni", "Cu", "Zn", "Ga", "Ge", "As", "Se", "Br", "Kr", "Rb", "Sr", "Y", "Zr", "Nb", "Ru", "Rh", "Pd", "Ag", "Cd", "In", "Sn", "Sb", "Te", "I", "Xe", "Cs", "Ba", "La", "Lu", "Hf", "Ta", "W", "Re", "Os", "Ir", "Pt", "Au", "Hg", "Tl", "Pb", "Bi"], "about": "All-electron calculations in PySCF, spin-unrestricted, with scalar relativity (spin-free X2C), Gaussian nuclei, density fitting and no spin–orbit coupling. The basis is Dyall's uncontracted all-electron triple-zeta one, to which we added even-tempered diffuse functions, and d and f functions in its gaps. It has no counterpoise correction. Of the functionals, r²SCAN is the main one, and only ωB97M-V has a term for dispersion. At each distance r²SCAN searched the spins and the numbers of filled σ, π, δ and φ orbitals, in the like double-zeta basis, with real orbitals and the symmetry C2v. It moved one electron at a time, tried the neighbouring distances' configurations and orbitals, and tried opposite spins on the two atoms. The other methods ranked up to twelve of its configurations within 2 eV of its lowest, in that basis. Its own lowest few and each of theirs were then run in the triple-zeta basis, where each method gives its lowest. They all start from r²SCAN's orbitals, so they can miss a state that it puts higher or lacks, as where Hartree–Fock would part the two spins further, or slide into another of the same symmetry. No solution's stability was tested, so one may be a saddle point, and too high. For each free atom, up to eight within 2 eV were run in every method. A d-block atom was also run from every high-spin filling of its s and d orbitals, and of their hybrids. Under about 100 eV, Hartree–Fock then made a like search of its own for the pair, and gives the lower of its two results. MP2 and CCSD(T) weren't run on that search's states. The turning point of a head-on collision with that energy in the centre-of-mass frame, by interpolating each method's energies. MP2 and CCSD(T) freeze the inner shells of heavy pairs. Hartree–Fock has no correlation, so it's also tallied apart. Pairs of noble gases missed our check against 26 curves of 14 pairs, which were fitted to the scattering of fast beams between 1954 and 1974, and mostly come from one review (Leonas, Sov. Phys. Usp. 15, 266 (1973)). At the middles of those curves, from 0.4 to 78 eV, r²SCAN's closest approach is off by a mean 5.4% (the mark was 5%, the signed mean is +3.7% and the worst 13%), CCSD(T)'s by 5.4% and the ZBL formula's by 9.7%. In its changes between pairs, of a mean 0.61 Å, r²SCAN is off by 21% (the mark was a third), with the right sign in 219 of the 222 over 0.1 Å. Other pairs are unchecked."}, {"for": ["Tc"], "about": "All-electron calculations in PySCF, spin-unrestricted, with scalar relativity (spin-free X2C), Gaussian nuclei, density fitting and no spin–orbit coupling. The basis is Dyall's uncontracted all-electron triple-zeta one, to which we added even-tempered diffuse functions, and d and f functions in its gaps. It has no counterpoise correction. Of the functionals, r²SCAN is the main one, and only ωB97M-V has a term for dispersion. At each distance r²SCAN searched the spins and the numbers of filled σ, π, δ and φ orbitals, in the like double-zeta basis, with real orbitals and the symmetry C2v. It moved one electron at a time, tried the neighbouring distances' configurations and orbitals, and tried opposite spins on the two atoms. The other methods ranked up to twelve of its configurations within 2 eV of its lowest, in that basis. Its own lowest few and each of theirs were then run in the triple-zeta basis, where each method gives its lowest. They all start from r²SCAN's orbitals, so they can miss a state that it puts higher or lacks, as where Hartree–Fock would part the two spins further, or slide into another of the same symmetry. No solution's stability was tested, so one may be a saddle point, and too high. For each free atom, up to eight within 2 eV were run in every method. A d-block atom was also run from every high-spin filling of its s and d orbitals, and of their hybrids. Under about 100 eV, Hartree–Fock then made a like search of its own for the pair, and gives the lower of its two results. MP2 and CCSD(T) weren't run on that search's states. Since r²SCAN doesn't keep Tc's d⁵s², every method, with MP2 and CCSD(T), was also run under about 15 eV from the free atoms' Hartree–Fock orbitals, with Tc in that state and any spins opposed, and gives its lowest result. The turning point of a head-on collision with that energy in the centre-of-mass frame, by interpolating each method's energies. MP2 and CCSD(T) freeze the inner shells of heavy pairs. Hartree–Fock has no correlation, so it's also tallied apart. Pairs of noble gases missed our check against 26 curves of 14 pairs, which were fitted to the scattering of fast beams between 1954 and 1974, and mostly come from one review (Leonas, Sov. Phys. Usp. 15, 266 (1973)). At the middles of those curves, from 0.4 to 78 eV, r²SCAN's closest approach is off by a mean 5.4% (the mark was 5%, the signed mean is +3.7% and the worst 13%), CCSD(T)'s by 5.4% and the ZBL formula's by 9.7%. In its changes between pairs, of a mean 0.61 Å, r²SCAN is off by 21% (the mark was a third), with the right sign in 219 of the 222 over 0.1 Å. Other pairs are unchecked."}], "members": [{"member": "H", "r²SCAN": 0.311, "LDA": 0.311, "PBE0": 0.311, "ωB97M-V": 0.311, "Hartree–Fock": 0.311, "MP2": 0.311, "CCSD(T)": 0.311}, {"member": "He", "r²SCAN": 0.414, "LDA": 0.413, "PBE0": 0.414, "ωB97M-V": 0.414, "Hartree–Fock": 0.413, "MP2": 0.414, "CCSD(T)": 0.414}, {"member": "Li", "r²SCAN": 0.524, "LDA": 0.519, "PBE0": 0.524, "ωB97M-V": 0.524, "Hartree–Fock": 0.529, "MP2": 0.527, "CCSD(T)": 0.526}, {"member": "Be", "r²SCAN": 0.565, "LDA": 0.561, "PBE0": 0.565, "ωB97M-V": 0.565, "Hartree–Fock": 0.567, "MP2": 0.566, "CCSD(T)": 0.566}, {"member": "B", "r²SCAN": 0.578, "LDA": 0.575, "PBE0": 0.577, "ωB97M-V": 0.578, "Hartree–Fock": 0.578, "MP2": 0.578, "CCSD(T)": 0.578}, {"member": "C", "r²SCAN": 0.594, "LDA": 0.591, "PBE0": 0.593, "ωB97M-V": 0.594, "Hartree–Fock": 0.595, "MP2": 0.594, "CCSD(T)": 0.594}, {"member": "N", "r²SCAN": 0.612, "LDA": 0.609, "PBE0": 0.612, "ωB97M-V": 0.613, "Hartree–Fock": 0.614, "MP2": 0.613, "CCSD(T)": 0.614}, {"member": "O", "r²SCAN": 0.628, "LDA": 0.623, "PBE0": 0.627, "ωB97M-V": 0.628, "Hartree–Fock": 0.63, "MP2": 0.628, "CCSD(T)": 0.629}, {"member": "F", "r²SCAN": 0.645, "LDA": 0.64, "PBE0": 0.644, "ωB97M-V": 0.645, "Hartree–Fock": 0.646, "MP2": 0.645, "CCSD(T)": 0.645}, {"member": "Ne", "r²SCAN": 0.69, "LDA": 0.684, "PBE0": 0.688, "ωB97M-V": 0.689, "Hartree–Fock": 0.689, "MP2": 0.69, "CCSD(T)": 0.69}, {"member": "Na", "r²SCAN": 0.745, "LDA": 0.737, "PBE0": 0.743, "ωB97M-V": 0.744, "Hartree–Fock": 0.748, "MP2": 0.747, "CCSD(T)": 0.746}, {"member": "Mg", "r²SCAN": 0.777, "LDA": 0.772, "PBE0": 0.777, "ωB97M-V": 0.778, "Hartree–Fock": 0.782, "MP2": 0.779, "CCSD(T)": 0.778}, {"member": "Al", "r²SCAN": 0.777, "LDA": 0.773, "PBE0": 0.776, "ωB97M-V": 0.777, "Hartree–Fock": 0.778, "MP2": 0.777, "CCSD(T)": 0.777}, {"member": "Si", "r²SCAN": 0.773, "LDA": 0.769, "PBE0": 0.772, "ωB97M-V": 0.773, "Hartree–Fock": 0.774, "MP2": 0.773, "CCSD(T)": 0.773}, {"member": "P", "r²SCAN": 0.774, "LDA": 0.77, "PBE0": 0.773, "ωB97M-V": 0.774, "Hartree–Fock": 0.776, "MP2": 0.774, "CCSD(T)": 0.774}, {"member": "S", "r²SCAN": 0.774, "LDA": 0.771, "PBE0": 0.774, "ωB97M-V": 0.774, "Hartree–Fock": 0.776, "MP2": 0.774, "CCSD(T)": 0.774}, {"member": "Cl", "r²SCAN": 0.783, "LDA": 0.779, "PBE0": 0.783, "ωB97M-V": 0.784, "Hartree–Fock": 0.785, "MP2": 0.784, "CCSD(T)": 0.783}, {"member": "K", "r²SCAN": 0.812, "LDA": 0.806, "PBE0": 0.811, "ωB97M-V": 0.812, "Hartree–Fock": 0.816, "MP2": 0.813, "CCSD(T)": 0.813}, {"member": "Ca", "r²SCAN": 0.815, "LDA": 0.81, "PBE0": 0.815, "ωB97M-V": 0.816, "Hartree–Fock": 0.82, "MP2": 0.817, "CCSD(T)": 0.817}, {"member": "Sc", "r²SCAN": 0.811, "LDA": 0.805, "PBE0": 0.811, "ωB97M-V": 0.813, "Hartree–Fock": 0.816, "MP2": 0.813, "CCSD(T)": 0.813}, {"member": "Ti", "r²SCAN": 0.81, "LDA": 0.803, "PBE0": 0.808, "ωB97M-V": 0.81, "Hartree–Fock": 0.814, "MP2": 0.81, "CCSD(T)": 0.81}, {"member": "V", "r²SCAN": 0.811, "LDA": 0.804, "PBE0": 0.81, "ωB97M-V": 0.81, "Hartree–Fock": 0.817, "MP2": 0.81, "CCSD(T)": 0.81}, {"member": "Cr", "r²SCAN": 0.815, "LDA": 0.807, "PBE0": 0.814, "ωB97M-V": 0.813, "Hartree–Fock": 0.824, "MP2": 0.814, "CCSD(T)": 0.814}, {"member": "Mn", "r²SCAN": 0.818, "LDA": 0.811, "PBE0": 0.818, "ωB97M-V": 0.82, "Hartree–Fock": 0.831, "MP2": 0.82, "CCSD(T)": 0.821}, {"member": "Fe", "r²SCAN": 0.817, "LDA": 0.809, "PBE0": 0.817, "ωB97M-V": 0.818, "Hartree–Fock": 0.829, "MP2": 0.817, "CCSD(T)": 0.819}, {"member": "Co", "r²SCAN": 0.818, "LDA": 0.811, "PBE0": 0.818, "ωB97M-V": 0.82, "Hartree–Fock": 0.831, "MP2": 0.819, "CCSD(T)": 0.821}, {"member": "Ni", "r²SCAN": 0.819, "LDA": 0.813, "PBE0": 0.819, "ωB97M-V": 0.82, "Hartree–Fock": 0.83, "MP2": 0.819, "CCSD(T)": 0.82}, {"member": "Cu", "r²SCAN": 0.833, "LDA": 0.829, "PBE0": 0.833, "ωB97M-V": 0.834, "Hartree–Fock": 0.836, "MP2": 0.836, "CCSD(T)": 0.835}, {"member": "Zn", "r²SCAN": 0.852, "LDA": 0.847, "PBE0": 0.852, "ωB97M-V": 0.853, "Hartree–Fock": 0.855, "MP2": 0.853, "CCSD(T)": 0.853}, {"member": "Ga", "r²SCAN": 0.858, "LDA": 0.854, "PBE0": 0.859, "ωB97M-V": 0.859, "Hartree–Fock": 0.862, "MP2": 0.859, "CCSD(T)": 0.86}, {"member": "Ge", "r²SCAN": 0.862, "LDA": 0.858, "PBE0": 0.862, "ωB97M-V": 0.863, "Hartree–Fock": 0.865, "MP2": 0.862, "CCSD(T)": 0.863}, {"member": "As", "r²SCAN": 0.868, "LDA": 0.863, "PBE0": 0.868, "ωB97M-V": 0.868, "Hartree–Fock": 0.871, "MP2": 0.868, "CCSD(T)": 0.868}, {"member": "Se", "r²SCAN": 0.869, "LDA": 0.865, "PBE0": 0.869, "ωB97M-V": 0.87, "Hartree–Fock": 0.872, "MP2": 0.869, "CCSD(T)": 0.87}, {"member": "Br", "r²SCAN": 0.879, "LDA": 0.875, "PBE0": 0.879, "ωB97M-V": 0.88, "Hartree–Fock": 0.88, "MP2": 0.879, "CCSD(T)": 0.879}, {"member": "Kr", "r²SCAN": 0.898, "LDA": 0.893, "PBE0": 0.897, "ωB97M-V": 0.898, "Hartree–Fock": 0.9, "MP2": 0.898, "CCSD(T)": 0.898}, {"member": "Rb", "r²SCAN": 0.906, "LDA": 0.901, "PBE0": 0.905, "ωB97M-V": 0.906, "Hartree–Fock": 0.908, "MP2": 0.906, "CCSD(T)": 0.906}, {"member": "Sr", "r²SCAN": 0.91, "LDA": 0.906, "PBE0": 0.91, "ωB97M-V": 0.911, "Hartree–Fock": 0.913, "MP2": 0.911, "CCSD(T)": 0.911}, {"member": "Y", "r²SCAN": 0.907, "LDA": 0.902, "PBE0": 0.906, "ωB97M-V": 0.908, "Hartree–Fock": 0.91, "MP2": 0.909, "CCSD(T)": 0.908}, {"member": "Zr", "r²SCAN": 0.905, "LDA": 0.899, "PBE0": 0.903, "ωB97M-V": 0.904, "Hartree–Fock": 0.906, "MP2": 0.905, "CCSD(T)": 0.904}, {"member": "Nb", "r²SCAN": 0.904, "LDA": 0.898, "PBE0": 0.903, "ωB97M-V": 0.903, "Hartree–Fock": 0.908, "MP2": 0.903, "CCSD(T)": 0.903}, {"member": "Tc", "r²SCAN": 0.91, "LDA": 0.903, "PBE0": 0.908, "ωB97M-V": 0.909, "Hartree–Fock": 0.916, "MP2": 0.91, "CCSD(T)": 0.91}, {"member": "Ru", "r²SCAN": 0.915, "LDA": 0.908, "PBE0": 0.914, "ωB97M-V": 0.914, "Hartree–Fock": 0.921, "MP2": 0.915, "CCSD(T)": 0.915}, {"member": "Rh", "r²SCAN": 0.922, "LDA": 0.915, "PBE0": 0.921, "ωB97M-V": 0.922, "Hartree–Fock": 0.928, "MP2": 0.923, "CCSD(T)": 0.922}, {"member": "Pd", "r²SCAN": 0.929, "LDA": 0.923, "PBE0": 0.929, "ωB97M-V": 0.93, "Hartree–Fock": 0.933, "MP2": 0.93, "CCSD(T)": 0.93}, {"member": "Ag", "r²SCAN": 0.944, "LDA": 0.939, "PBE0": 0.944, "ωB97M-V": 0.945, "Hartree–Fock": 0.948, "MP2": 0.946, "CCSD(T)": 0.946}, {"member": "Cd", "r²SCAN": 0.963, "LDA": 0.958, "PBE0": 0.963, "ωB97M-V": 0.964, "Hartree–Fock": 0.966, "MP2": 0.965, "CCSD(T)": 0.965}, {"member": "In", "r²SCAN": 0.971, "LDA": 0.966, "PBE0": 0.971, "ωB97M-V": 0.973, "Hartree–Fock": 0.975, "MP2": 0.972, "CCSD(T)": 0.973}, {"member": "Sn", "r²SCAN": 0.974, "LDA": 0.969, "PBE0": 0.974, "ωB97M-V": 0.975, "Hartree–Fock": 0.979, "MP2": 0.975, "CCSD(T)": 0.975}, {"member": "Sb", "r²SCAN": 0.977, "LDA": 0.972, "PBE0": 0.977, "ωB97M-V": 0.978, "Hartree–Fock": 0.982, "MP2": 0.978, "CCSD(T)": 0.978}, {"member": "Te", "r²SCAN": 0.976, "LDA": 0.97, "PBE0": 0.975, "ωB97M-V": 0.976, "Hartree–Fock": 0.98, "MP2": 0.976, "CCSD(T)": 0.976}, {"member": "I", "r²SCAN": 0.98, "LDA": 0.975, "PBE0": 0.98, "ωB97M-V": 0.981, "Hartree–Fock": 0.984, "MP2": 0.98, "CCSD(T)": 0.981}, {"member": "Xe", "r²SCAN": 0.99, "LDA": 0.985, "PBE0": 0.989, "ωB97M-V": 0.991, "Hartree–Fock": 0.995, "MP2": 0.991, "CCSD(T)": 0.991}, {"member": "Cs", "r²SCAN": 0.988, "LDA": 0.983, "PBE0": 0.988, "ωB97M-V": 0.989, "Hartree–Fock": 0.994, "MP2": 0.99, "CCSD(T)": 0.99}, {"member": "Ba", "r²SCAN": 0.982, "LDA": 0.977, "PBE0": 0.983, "ωB97M-V": 0.984, "Hartree–Fock": 0.989, "MP2": 0.985, "CCSD(T)": 0.985}, {"member": "La", "r²SCAN": 0.97, "LDA": 0.964, "PBE0": 0.97, "ωB97M-V": 0.971, "Hartree–Fock": 0.979, "MP2": 0.974, "CCSD(T)": 0.974}, {"member": "Lu", "r²SCAN": 0.933, "LDA": 0.929, "PBE0": 0.934, "ωB97M-V": 0.936, "Hartree–Fock": 0.938, "MP2": 0.932, "CCSD(T)": 0.934}, {"member": "Hf", "r²SCAN": 0.936, "LDA": 0.932, "PBE0": 0.937, "ωB97M-V": 0.938, "Hartree–Fock": 0.941, "MP2": 0.935, "CCSD(T)": 0.936}, {"member": "Ta", "r²SCAN": 0.939, "LDA": 0.934, "PBE0": 0.939, "ωB97M-V": 0.94, "Hartree–Fock": 0.944, "MP2": 0.937, "CCSD(T)": 0.939}, {"member": "W", "r²SCAN": 0.943, "LDA": 0.936, "PBE0": 0.942, "ωB97M-V": 0.942, "Hartree–Fock": 0.95, "MP2": 0.94, "CCSD(T)": 0.941}, {"member": "Re", "r²SCAN": 0.95, "LDA": 0.943, "PBE0": 0.949, "ωB97M-V": 0.95, "Hartree–Fock": 0.957, "MP2": 0.949, "CCSD(T)": 0.95}, {"member": "Os", "r²SCAN": 0.954, "LDA": 0.948, "PBE0": 0.954, "ωB97M-V": 0.955, "Hartree–Fock": 0.961, "MP2": 0.953, "CCSD(T)": 0.955}, {"member": "Ir", "r²SCAN": 0.962, "LDA": 0.955, "PBE0": 0.961, "ωB97M-V": 0.962, "Hartree–Fock": 0.968, "MP2": 0.962, "CCSD(T)": 0.963}, {"member": "Pt", "r²SCAN": 0.969, "LDA": 0.963, "PBE0": 0.969, "ωB97M-V": 0.97, "Hartree–Fock": 0.975, "MP2": 0.967, "CCSD(T)": 0.969}, {"member": "Au", "r²SCAN": 0.984, "LDA": 0.979, "PBE0": 0.984, "ωB97M-V": 0.985, "Hartree–Fock": 0.988, "MP2": 0.984, "CCSD(T)": 0.985}, {"member": "Hg", "r²SCAN": 1.004, "LDA": 0.999, "PBE0": 1.003, "ωB97M-V": 1.005, "Hartree–Fock": 1.006, "MP2": 1.006, "CCSD(T)": 1.007}, {"member": "Tl", "r²SCAN": 1.012, "LDA": 1.007, "PBE0": 1.012, "ωB97M-V": 1.013, "Hartree–Fock": 1.015, "MP2": 1.014, "CCSD(T)": 1.015}, {"member": "Pb", "r²SCAN": 1.02, "LDA": 1.014, "PBE0": 1.019, "ωB97M-V": 1.02, "Hartree–Fock": 1.024, "MP2": 1.02, "CCSD(T)": 1.021}, {"member": "Bi", "r²SCAN": 1.025, "LDA": 1.019, "PBE0": 1.024, "ωB97M-V": 1.025, "Hartree–Fock": 1.03, "MP2": 1.026, "CCSD(T)": 1.026}], "agreement": {"margin": 0.005, "all methods but Hartree–Fock": {"on_each_member's_sign": {"agree": 68, "disagree": 0}, "on_each_pair's_order": {"agree": 2174, "disagree": 0, "too_close_to_tell": 104}}, "all methods": {"on_each_member's_sign": {"agree": 68, "disagree": 0}, "on_each_pair's_order": {"agree": 2167, "disagree": 0, "too_close_to_tell": 111}}, "LDA against r²SCAN": {"on_each_member's_sign": {"agree": 68, "disagree": 0}, "on_each_pair's_order": {"agree": 2183, "disagree": 0, "too_close_to_tell": 95}, "mean_difference": -0.00518, "mean_absolute_difference_as_percent_of_the_mean_size": 0.6, "mean_absolute_difference_in_changes_between_members_as_percent_of_their_mean_size": 1.0}, "PBE0 against r²SCAN": {"on_each_member's_sign": {"agree": 68, "disagree": 0}, "on_each_pair's_order": {"agree": 2187, "disagree": 0, "too_close_to_tell": 91}, "mean_difference": -0.000441, "mean_absolute_difference_as_percent_of_the_mean_size": 0.1, "mean_absolute_difference_in_changes_between_members_as_percent_of_their_mean_size": 0.5}, "ωB97M-V against r²SCAN": {"on_each_member's_sign": {"agree": 68, "disagree": 0}, "on_each_pair's_order": {"agree": 2185, "disagree": 0, "too_close_to_tell": 93}, "mean_difference": 0.0005, "mean_absolute_difference_as_percent_of_the_mean_size": 0.1, "mean_absolute_difference_in_changes_between_members_as_percent_of_their_mean_size": 0.6}, "MP2 against r²SCAN": {"on_each_member's_sign": {"agree": 68, "disagree": 0}, "on_each_pair's_order": {"agree": 2181, "disagree": 0, "too_close_to_tell": 97}, "mean_difference": 0.000529, "mean_absolute_difference_as_percent_of_the_mean_size": 0.1, "mean_absolute_difference_in_changes_between_members_as_percent_of_their_mean_size": 0.9}, "CCSD(T) against r²SCAN": {"on_each_member's_sign": {"agree": 68, "disagree": 0}, "on_each_pair's_order": {"agree": 2183, "disagree": 0, "too_close_to_tell": 95}, "mean_difference": 0.000838, "mean_absolute_difference_as_percent_of_the_mean_size": 0.1, "mean_absolute_difference_in_changes_between_members_as_percent_of_their_mean_size": 0.8}, "Hartree–Fock against r²SCAN": {"on_each_member's_sign": {"agree": 68, "disagree": 0}, "on_each_pair's_order": {"agree": 2182, "disagree": 0, "too_close_to_tell": 96}, "mean_difference": 0.00424, "mean_absolute_difference_as_percent_of_the_mean_size": 0.5, "mean_absolute_difference_in_changes_between_members_as_percent_of_their_mean_size": 2.0}}}, {"quantity": "the closest approach at 100 eV less the ZBL formula's, in % of that", "methods_and_checks": [{"for": ["H", "He", "Li", "Be", "B", "C", "N", "O", "F", "Ne", "Na", "Mg", "Al", "Si", "P", "S", "Cl", "K", "Ca", "Sc", "Ti", "V", "Cr", "Mn", "Fe", "Co", "Ni", "Cu", "Zn", "Ga", "Ge", "As", "Se", "Br", "Kr", "Rb", "Sr", "Y", "Zr", "Nb", "Ru", "Rh", "Pd", "Ag", "Cd", "In", "Sn", "Sb", "Te", "I", "Xe", "Cs", "Ba", "La", "Lu", "Hf", "Ta", "W", "Re", "Os", "Ir", "Pt", "Au", "Hg", "Tl", "Pb", "Bi"], "about": "All-electron calculations in PySCF, spin-unrestricted, with scalar relativity (spin-free X2C), Gaussian nuclei, density fitting and no spin–orbit coupling. The basis is Dyall's uncontracted all-electron triple-zeta one, to which we added even-tempered diffuse functions, and d and f functions in its gaps. It has no counterpoise correction. Of the functionals, r²SCAN is the main one, and only ωB97M-V has a term for dispersion. At each distance r²SCAN searched the spins and the numbers of filled σ, π, δ and φ orbitals, in the like double-zeta basis, with real orbitals and the symmetry C2v. It moved one electron at a time, tried the neighbouring distances' configurations and orbitals, and tried opposite spins on the two atoms. The other methods ranked up to twelve of its configurations within 2 eV of its lowest, in that basis. Its own lowest few and each of theirs were then run in the triple-zeta basis, where each method gives its lowest. They all start from r²SCAN's orbitals, so they can miss a state that it puts higher or lacks, as where Hartree–Fock would part the two spins further, or slide into another of the same symmetry. No solution's stability was tested, so one may be a saddle point, and too high. For each free atom, up to eight within 2 eV were run in every method. A d-block atom was also run from every high-spin filling of its s and d orbitals, and of their hybrids. Under about 100 eV, Hartree–Fock then made a like search of its own for the pair, and gives the lower of its two results. MP2 and CCSD(T) weren't run on that search's states. The turning point of a head-on collision with that energy in the centre-of-mass frame, by interpolating each method's energies. MP2 and CCSD(T) freeze the inner shells of heavy pairs. Hartree–Fock has no correlation, so it's also tallied apart. Pairs of noble gases missed our check against 26 curves of 14 pairs, which were fitted to the scattering of fast beams between 1954 and 1974, and mostly come from one review (Leonas, Sov. Phys. Usp. 15, 266 (1973)). At the middles of those curves, from 0.4 to 78 eV, r²SCAN's closest approach is off by a mean 5.4% (the mark was 5%, the signed mean is +3.7% and the worst 13%), CCSD(T)'s by 5.4% and the ZBL formula's by 9.7%. In its changes between pairs, of a mean 0.61 Å, r²SCAN is off by 21% (the mark was a third), with the right sign in 219 of the 222 over 0.1 Å. Other pairs are unchecked."}, {"for": ["Tc"], "about": "All-electron calculations in PySCF, spin-unrestricted, with scalar relativity (spin-free X2C), Gaussian nuclei, density fitting and no spin–orbit coupling. The basis is Dyall's uncontracted all-electron triple-zeta one, to which we added even-tempered diffuse functions, and d and f functions in its gaps. It has no counterpoise correction. Of the functionals, r²SCAN is the main one, and only ωB97M-V has a term for dispersion. At each distance r²SCAN searched the spins and the numbers of filled σ, π, δ and φ orbitals, in the like double-zeta basis, with real orbitals and the symmetry C2v. It moved one electron at a time, tried the neighbouring distances' configurations and orbitals, and tried opposite spins on the two atoms. The other methods ranked up to twelve of its configurations within 2 eV of its lowest, in that basis. Its own lowest few and each of theirs were then run in the triple-zeta basis, where each method gives its lowest. They all start from r²SCAN's orbitals, so they can miss a state that it puts higher or lacks, as where Hartree–Fock would part the two spins further, or slide into another of the same symmetry. No solution's stability was tested, so one may be a saddle point, and too high. For each free atom, up to eight within 2 eV were run in every method. A d-block atom was also run from every high-spin filling of its s and d orbitals, and of their hybrids. Under about 100 eV, Hartree–Fock then made a like search of its own for the pair, and gives the lower of its two results. MP2 and CCSD(T) weren't run on that search's states. Since r²SCAN doesn't keep Tc's d⁵s², every method, with MP2 and CCSD(T), was also run under about 15 eV from the free atoms' Hartree–Fock orbitals, with Tc in that state and any spins opposed, and gives its lowest result. The turning point of a head-on collision with that energy in the centre-of-mass frame, by interpolating each method's energies. MP2 and CCSD(T) freeze the inner shells of heavy pairs. Hartree–Fock has no correlation, so it's also tallied apart. Pairs of noble gases missed our check against 26 curves of 14 pairs, which were fitted to the scattering of fast beams between 1954 and 1974, and mostly come from one review (Leonas, Sov. Phys. Usp. 15, 266 (1973)). At the middles of those curves, from 0.4 to 78 eV, r²SCAN's closest approach is off by a mean 5.4% (the mark was 5%, the signed mean is +3.7% and the worst 13%), CCSD(T)'s by 5.4% and the ZBL formula's by 9.7%. In its changes between pairs, of a mean 0.61 Å, r²SCAN is off by 21% (the mark was a third), with the right sign in 219 of the 222 over 0.1 Å. Other pairs are unchecked."}], "members": [{"member": "H", "r²SCAN": -6.9, "LDA": -6.8, "PBE0": -6.9, "ωB97M-V": -6.8, "Hartree–Fock": -6.9, "MP2": -6.8, "CCSD(T)": -6.8}, {"member": "He", "r²SCAN": -5.4, "LDA": -5.8, "PBE0": -5.6, "ωB97M-V": -5.5, "Hartree–Fock": -5.6, "MP2": -5.4, "CCSD(T)": -5.5}, {"member": "Li", "r²SCAN": 4.2, "LDA": 3.2, "PBE0": 4.1, "ωB97M-V": 4.2, "Hartree–Fock": 5.1, "MP2": 4.7, "CCSD(T)": 4.6}, {"member": "Be", "r²SCAN": 2.5, "LDA": 1.8, "PBE0": 2.4, "ωB97M-V": 2.5, "Hartree–Fock": 2.9, "MP2": 2.6, "CCSD(T)": 2.7}, {"member": "B", "r²SCAN": -2.0, "LDA": -2.5, "PBE0": -2.0, "ωB97M-V": -2.0, "Hartree–Fock": -1.8, "MP2": -1.9, "CCSD(T)": -1.8}, {"member": "C", "r²SCAN": -4.3, "LDA": -4.8, "PBE0": -4.4, "ωB97M-V": -4.3, "Hartree–Fock": -4.2, "MP2": -4.3, "CCSD(T)": -4.2}, {"member": "N", "r²SCAN": -5.4, "LDA": -5.9, "PBE0": -5.5, "ωB97M-V": -5.3, "Hartree–Fock": -5.1, "MP2": -5.2, "CCSD(T)": -5.2}, {"member": "O", "r²SCAN": -6.4, "LDA": -7.1, "PBE0": -6.5, "ωB97M-V": -6.4, "Hartree–Fock": -6.0, "MP2": -6.3, "CCSD(T)": -6.3}, {"member": "F", "r²SCAN": -6.7, "LDA": -7.3, "PBE0": -6.8, "ωB97M-V": -6.7, "Hartree–Fock": -6.6, "MP2": -6.6, "CCSD(T)": -6.6}, {"member": "Ne", "r²SCAN": -2.8, "LDA": -3.5, "PBE0": -3.0, "ωB97M-V": -2.9, "Hartree–Fock": -2.9, "MP2": -2.7, "CCSD(T)": -2.8}, {"member": "Na", "r²SCAN": 2.6, "LDA": 1.5, "PBE0": 2.3, "ωB97M-V": 2.5, "Hartree–Fock": 3.0, "MP2": 2.9, "CCSD(T)": 2.7}, {"member": "Mg", "r²SCAN": 4.9, "LDA": 4.2, "PBE0": 4.8, "ωB97M-V": 4.9, "Hartree–Fock": 5.4, "MP2": 5.0, "CCSD(T)": 5.0}, {"member": "Al", "r²SCAN": 2.8, "LDA": 2.4, "PBE0": 2.8, "ωB97M-V": 2.9, "Hartree–Fock": 3.1, "MP2": 2.9, "CCSD(T)": 2.9}, {"member": "Si", "r²SCAN": 0.6, "LDA": 0.2, "PBE0": 0.5, "ωB97M-V": 0.6, "Hartree–Fock": 0.8, "MP2": 0.6, "CCSD(T)": 0.6}, {"member": "P", "r²SCAN": -0.8, "LDA": -1.2, "PBE0": -0.8, "ωB97M-V": -0.8, "Hartree–Fock": -0.6, "MP2": -0.7, "CCSD(T)": -0.8}, {"member": "S", "r²SCAN": -2.1, "LDA": -2.6, "PBE0": -2.2, "ωB97M-V": -2.1, "Hartree–Fock": -1.9, "MP2": -2.1, "CCSD(T)": -2.1}, {"member": "Cl", "r²SCAN": -2.3, "LDA": -2.8, "PBE0": -2.3, "ωB97M-V": -2.2, "Hartree–Fock": -2.1, "MP2": -2.2, "CCSD(T)": -2.3}, {"member": "K", "r²SCAN": -1.1, "LDA": -1.7, "PBE0": -1.1, "ωB97M-V": -1.0, "Hartree–Fock": -0.6, "MP2": -0.9, "CCSD(T)": -0.9}, {"member": "Ca", "r²SCAN": -1.7, "LDA": -2.3, "PBE0": -1.7, "ωB97M-V": -1.6, "Hartree–Fock": -1.2, "MP2": -1.5, "CCSD(T)": -1.5}, {"member": "Sc", "r²SCAN": -3.2, "LDA": -3.9, "PBE0": -3.2, "ωB97M-V": -3.0, "Hartree–Fock": -2.6, "MP2": -2.9, "CCSD(T)": -2.9}, {"member": "Ti", "r²SCAN": -4.2, "LDA": -5.1, "PBE0": -4.4, "ωB97M-V": -4.2, "Hartree–Fock": -3.7, "MP2": -4.2, "CCSD(T)": -4.2}, {"member": "V", "r²SCAN": -4.9, "LDA": -5.8, "PBE0": -5.1, "ωB97M-V": -5.0, "Hartree–Fock": -4.2, "MP2": -5.0, "CCSD(T)": -5.0}, {"member": "Cr", "r²SCAN": -5.2, "LDA": -6.2, "PBE0": -5.4, "ωB97M-V": -5.4, "Hartree–Fock": -4.2, "MP2": -5.4, "CCSD(T)": -5.4}, {"member": "Mn", "r²SCAN": -5.6, "LDA": -6.5, "PBE0": -5.6, "ωB97M-V": -5.4, "Hartree–Fock": -4.1, "MP2": -5.4, "CCSD(T)": -5.2}, {"member": "Fe", "r²SCAN": -6.5, "LDA": -7.3, "PBE0": -6.5, "ωB97M-V": -6.3, "Hartree–Fock": -5.1, "MP2": -6.5, "CCSD(T)": -6.2}, {"member": "Co", "r²SCAN": -7.0, "LDA": -7.8, "PBE0": -6.9, "ωB97M-V": -6.8, "Hartree–Fock": -5.5, "MP2": -6.9, "CCSD(T)": -6.7}, {"member": "Ni", "r²SCAN": -7.6, "LDA": -8.2, "PBE0": -7.5, "ωB97M-V": -7.4, "Hartree–Fock": -6.3, "MP2": -7.6, "CCSD(T)": -7.4}, {"member": "Cu", "r²SCAN": -6.6, "LDA": -7.0, "PBE0": -6.5, "ωB97M-V": -6.4, "Hartree–Fock": -6.2, "MP2": -6.2, "CCSD(T)": -6.3}, {"member": "Zn", "r²SCAN": -5.0, "LDA": -5.5, "PBE0": -5.0, "ωB97M-V": -4.9, "Hartree–Fock": -4.6, "MP2": -4.9, "CCSD(T)": -4.9}, {"member": "Ga", "r²SCAN": -4.8, "LDA": -5.3, "PBE0": -4.8, "ωB97M-V": -4.7, "Hartree–Fock": -4.5, "MP2": -4.8, "CCSD(T)": -4.7}, {"member": "Ge", "r²SCAN": -5.0, "LDA": -5.4, "PBE0": -5.0, "ωB97M-V": -4.9, "Hartree–Fock": -4.7, "MP2": -4.9, "CCSD(T)": -4.9}, {"member": "As", "r²SCAN": -4.9, "LDA": -5.3, "PBE0": -4.9, "ωB97M-V": -4.8, "Hartree–Fock": -4.5, "MP2": -4.8, "CCSD(T)": -4.8}, {"member": "Se", "r²SCAN": -5.2, "LDA": -5.6, "PBE0": -5.2, "ωB97M-V": -5.1, "Hartree–Fock": -4.9, "MP2": -5.2, "CCSD(T)": -5.2}, {"member": "Br", "r²SCAN": -4.6, "LDA": -5.1, "PBE0": -4.7, "ωB97M-V": -4.6, "Hartree–Fock": -4.5, "MP2": -4.6, "CCSD(T)": -4.6}, {"member": "Kr", "r²SCAN": -3.0, "LDA": -3.5, "PBE0": -3.1, "ωB97M-V": -3.0, "Hartree–Fock": -2.8, "MP2": -3.1, "CCSD(T)": -3.0}, {"member": "Rb", "r²SCAN": -2.7, "LDA": -3.1, "PBE0": -2.7, "ωB97M-V": -2.6, "Hartree–Fock": -2.4, "MP2": -2.6, "CCSD(T)": -2.6}, {"member": "Sr", "r²SCAN": -2.6, "LDA": -3.1, "PBE0": -2.7, "ωB97M-V": -2.6, "Hartree–Fock": -2.4, "MP2": -2.5, "CCSD(T)": -2.6}, {"member": "Y", "r²SCAN": -3.4, "LDA": -3.9, "PBE0": -3.5, "ωB97M-V": -3.3, "Hartree–Fock": -3.1, "MP2": -3.2, "CCSD(T)": -3.3}, {"member": "Zr", "r²SCAN": -4.0, "LDA": -4.7, "PBE0": -4.2, "ωB97M-V": -4.1, "Hartree–Fock": -3.9, "MP2": -4.0, "CCSD(T)": -4.1}, {"member": "Nb", "r²SCAN": -4.5, "LDA": -5.1, "PBE0": -4.6, "ωB97M-V": -4.6, "Hartree–Fock": -4.1, "MP2": -4.6, "CCSD(T)": -4.6}, {"member": "Tc", "r²SCAN": -4.6, "LDA": -5.4, "PBE0": -4.8, "ωB97M-V": -4.7, "Hartree–Fock": -3.9, "MP2": -4.6, "CCSD(T)": -4.6}, {"member": "Ru", "r²SCAN": -4.5, "LDA": -5.2, "PBE0": -4.6, "ωB97M-V": -4.5, "Hartree–Fock": -3.8, "MP2": -4.5, "CCSD(T)": -4.5}, {"member": "Rh", "r²SCAN": -4.1, "LDA": -4.8, "PBE0": -4.2, "ωB97M-V": -4.1, "Hartree–Fock": -3.4, "MP2": -4.0, "CCSD(T)": -4.0}, {"member": "Pd", "r²SCAN": -3.7, "LDA": -4.3, "PBE0": -3.7, "ωB97M-V": -3.5, "Hartree–Fock": -3.2, "MP2": -3.6, "CCSD(T)": -3.6}, {"member": "Ag", "r²SCAN": -2.4, "LDA": -2.9, "PBE0": -2.4, "ωB97M-V": -2.3, "Hartree–Fock": -2.0, "MP2": -2.3, "CCSD(T)": -2.2}, {"member": "Cd", "r²SCAN": -0.8, "LDA": -1.3, "PBE0": -0.8, "ωB97M-V": -0.7, "Hartree–Fock": -0.4, "MP2": -0.6, "CCSD(T)": -0.6}, {"member": "In", "r²SCAN": -0.3, "LDA": -0.8, "PBE0": -0.3, "ωB97M-V": -0.1, "Hartree–Fock": 0.1, "MP2": -0.2, "CCSD(T)": -0.1}, {"member": "Sn", "r²SCAN": -0.3, "LDA": -0.8, "PBE0": -0.3, "ωB97M-V": -0.2, "Hartree–Fock": 0.2, "MP2": -0.2, "CCSD(T)": -0.2}, {"member": "Sb", "r²SCAN": -0.3, "LDA": -0.9, "PBE0": -0.3, "ωB97M-V": -0.2, "Hartree–Fock": 0.3, "MP2": -0.2, "CCSD(T)": -0.2}, {"member": "Te", "r²SCAN": -0.7, "LDA": -1.3, "PBE0": -0.8, "ωB97M-V": -0.7, "Hartree–Fock": -0.3, "MP2": -0.7, "CCSD(T)": -0.7}, {"member": "I", "r²SCAN": -0.6, "LDA": -1.1, "PBE0": -0.6, "ωB97M-V": -0.5, "Hartree–Fock": -0.2, "MP2": -0.5, "CCSD(T)": -0.5}, {"member": "Xe", "r²SCAN": 0.2, "LDA": -0.4, "PBE0": 0.1, "ωB97M-V": 0.2, "Hartree–Fock": 0.6, "MP2": 0.2, "CCSD(T)": 0.2}, {"member": "Cs", "r²SCAN": -0.3, "LDA": -0.8, "PBE0": -0.3, "ωB97M-V": -0.2, "Hartree–Fock": 0.3, "MP2": -0.1, "CCSD(T)": -0.1}, {"member": "Ba", "r²SCAN": -1.2, "LDA": -1.7, "PBE0": -1.2, "ωB97M-V": -1.0, "Hartree–Fock": -0.5, "MP2": -0.9, "CCSD(T)": -0.9}, {"member": "La", "r²SCAN": -2.7, "LDA": -3.3, "PBE0": -2.6, "ωB97M-V": -2.6, "Hartree–Fock": -1.7, "MP2": -2.3, "CCSD(T)": -2.2}, {"member": "Lu", "r²SCAN": -9.2, "LDA": -9.6, "PBE0": -9.1, "ωB97M-V": -9.0, "Hartree–Fock": -8.8, "MP2": -9.3, "CCSD(T)": -9.2}, {"member": "Hf", "r²SCAN": -9.1, "LDA": -9.6, "PBE0": -9.1, "ωB97M-V": -9.0, "Hartree–Fock": -8.7, "MP2": -9.3, "CCSD(T)": -9.1}, {"member": "Ta", "r²SCAN": -9.0, "LDA": -9.5, "PBE0": -9.0, "ωB97M-V": -8.9, "Hartree–Fock": -8.5, "MP2": -9.2, "CCSD(T)": -9.1}, {"member": "W", "r²SCAN": -8.8, "LDA": -9.5, "PBE0": -8.9, "ωB97M-V": -8.9, "Hartree–Fock": -8.1, "MP2": -9.1, "CCSD(T)": -9.0}, {"member": "Re", "r²SCAN": -8.3, "LDA": -9.0, "PBE0": -8.4, "ωB97M-V": -8.3, "Hartree–Fock": -7.6, "MP2": -8.4, "CCSD(T)": -8.3}, {"member": "Os", "r²SCAN": -8.0, "LDA": -8.6, "PBE0": -8.1, "ωB97M-V": -8.0, "Hartree–Fock": -7.4, "MP2": -8.1, "CCSD(T)": -8.0}, {"member": "Ir", "r²SCAN": -7.5, "LDA": -8.1, "PBE0": -7.5, "ωB97M-V": -7.4, "Hartree–Fock": -6.9, "MP2": -7.4, "CCSD(T)": -7.4}, {"member": "Pt", "r²SCAN": -7.0, "LDA": -7.5, "PBE0": -7.0, "ωB97M-V": -6.9, "Hartree–Fock": -6.3, "MP2": -7.1, "CCSD(T)": -7.0}, {"member": "Au", "r²SCAN": -5.7, "LDA": -6.2, "PBE0": -5.7, "ωB97M-V": -5.6, "Hartree–Fock": -5.3, "MP2": -5.7, "CCSD(T)": -5.6}, {"member": "Hg", "r²SCAN": -3.9, "LDA": -4.4, "PBE0": -4.0, "ωB97M-V": -3.9, "Hartree–Fock": -3.7, "MP2": -3.7, "CCSD(T)": -3.7}, {"member": "Tl", "r²SCAN": -3.3, "LDA": -3.8, "PBE0": -3.3, "ωB97M-V": -3.2, "Hartree–Fock": -3.0, "MP2": -3.1, "CCSD(T)": -3.0}, {"member": "Pb", "r²SCAN": -2.7, "LDA": -3.3, "PBE0": -2.8, "ωB97M-V": -2.7, "Hartree–Fock": -2.3, "MP2": -2.7, "CCSD(T)": -2.6}, {"member": "Bi", "r²SCAN": -2.3, "LDA": -3.0, "PBE0": -2.4, "ωB97M-V": -2.4, "Hartree–Fock": -1.9, "MP2": -2.3, "CCSD(T)": -2.3}], "agreement": {"margin": 0.5, "all methods but Hartree–Fock": {"on_each_member's_sign": {"agree": 61, "disagree": 0, "too_close_to_tell": 7}, "on_each_pair's_order": {"agree": 1995, "disagree": 0, "too_close_to_tell": 283}}, "all methods": {"on_each_member's_sign": {"agree": 58, "disagree": 0, "too_close_to_tell": 10}, "on_each_pair's_order": {"agree": 1944, "disagree": 9, "too_close_to_tell": 325}}, "LDA against r²SCAN": {"on_each_member's_sign": {"agree": 62, "disagree": 0, "too_close_to_tell": 6}, "on_each_pair's_order": {"agree": 2015, "disagree": 0, "too_close_to_tell": 263}, "mean_difference": -0.582, "mean_absolute_difference_as_percent_of_the_mean_size": 14.3, "mean_absolute_difference_in_changes_between_members_as_percent_of_their_mean_size": 5.2}, "PBE0 against r²SCAN": {"on_each_member's_sign": {"agree": 62, "disagree": 0, "too_close_to_tell": 6}, "on_each_pair's_order": {"agree": 2030, "disagree": 0, "too_close_to_tell": 248}, "mean_difference": -0.0529, "mean_absolute_difference_as_percent_of_the_mean_size": 1.7, "mean_absolute_difference_in_changes_between_members_as_percent_of_their_mean_size": 2.5}, "ωB97M-V against r²SCAN": {"on_each_member's_sign": {"agree": 62, "disagree": 0, "too_close_to_tell": 6}, "on_each_pair's_order": {"agree": 2026, "disagree": 0, "too_close_to_tell": 252}, "mean_difference": 0.0515, "mean_absolute_difference_as_percent_of_the_mean_size": 2.1, "mean_absolute_difference_in_changes_between_members_as_percent_of_their_mean_size": 2.9}, "MP2 against r²SCAN": {"on_each_member's_sign": {"agree": 62, "disagree": 0, "too_close_to_tell": 6}, "on_each_pair's_order": {"agree": 2027, "disagree": 0, "too_close_to_tell": 251}, "mean_difference": 0.0706, "mean_absolute_difference_as_percent_of_the_mean_size": 2.9, "mean_absolute_difference_in_changes_between_members_as_percent_of_their_mean_size": 4.3}, "CCSD(T) against r²SCAN": {"on_each_member's_sign": {"agree": 62, "disagree": 0, "too_close_to_tell": 6}, "on_each_pair's_order": {"agree": 2023, "disagree": 0, "too_close_to_tell": 255}, "mean_difference": 0.0956, "mean_absolute_difference_as_percent_of_the_mean_size": 3.0, "mean_absolute_difference_in_changes_between_members_as_percent_of_their_mean_size": 4.2}, "Hartree–Fock against r²SCAN": {"on_each_member's_sign": {"agree": 59, "disagree": 0, "too_close_to_tell": 9}, "on_each_pair's_order": {"agree": 1974, "disagree": 2, "too_close_to_tell": 302}, "mean_difference": 0.471, "mean_absolute_difference_as_percent_of_the_mean_size": 11.7, "mean_absolute_difference_in_changes_between_members_as_percent_of_their_mean_size": 9.5}}}, {"quantity": "the closest approach at 1000 eV, in Å", "methods_and_checks": [{"for": ["H", "He", "Li", "Be", "B", "C", "N", "O", "F", "Ne", "Na", "Mg", "Al", "Si", "P", "S", "Cl", "K", "Ca", "Sc", "Ti", "V", "Cr", "Mn", "Fe", "Co", "Ni", "Cu", "Zn", "Ga", "Ge", "As", "Se", "Br", "Kr", "Rb", "Sr", "Y", "Zr", "Nb", "Ru", "Rh", "Pd", "Ag", "Cd", "In", "Sn", "Sb", "Te", "I", "Xe", "Cs", "Ba", "La", "Lu", "Hf", "Ta", "W", "Re", "Os", "Ir", "Pt", "Au", "Hg", "Tl", "Pb", "Bi"], "about": "All-electron calculations in PySCF, spin-unrestricted, with scalar relativity (spin-free X2C), Gaussian nuclei, density fitting and no spin–orbit coupling. The basis is Dyall's uncontracted all-electron triple-zeta one, to which we added even-tempered diffuse functions, and d and f functions in its gaps. It has no counterpoise correction. Of the functionals, r²SCAN is the main one, and only ωB97M-V has a term for dispersion. At each distance r²SCAN searched the spins and the numbers of filled σ, π, δ and φ orbitals, in the like double-zeta basis, with real orbitals and the symmetry C2v. It moved one electron at a time, tried the neighbouring distances' configurations and orbitals, and tried opposite spins on the two atoms. The other methods ranked up to twelve of its configurations within 2 eV of its lowest, in that basis. Its own lowest few and each of theirs were then run in the triple-zeta basis, where each method gives its lowest. They all start from r²SCAN's orbitals, so they can miss a state that it puts higher or lacks, as where Hartree–Fock would part the two spins further, or slide into another of the same symmetry. No solution's stability was tested, so one may be a saddle point, and too high. For each free atom, up to eight within 2 eV were run in every method. A d-block atom was also run from every high-spin filling of its s and d orbitals, and of their hybrids. Under about 100 eV, Hartree–Fock then made a like search of its own for the pair, and gives the lower of its two results. MP2 and CCSD(T) weren't run on that search's states. The turning point of a head-on collision with that energy in the centre-of-mass frame, by interpolating each method's energies. MP2 and CCSD(T) freeze the inner shells of heavy pairs. Hartree–Fock has no correlation, so it's also tallied apart. Pairs of noble gases missed our check against 26 curves of 14 pairs, which were fitted to the scattering of fast beams between 1954 and 1974, and mostly come from one review (Leonas, Sov. Phys. Usp. 15, 266 (1973)). At the middles of those curves, from 0.4 to 78 eV, r²SCAN's closest approach is off by a mean 5.4% (the mark was 5%, the signed mean is +3.7% and the worst 13%), CCSD(T)'s by 5.4% and the ZBL formula's by 9.7%. In its changes between pairs, of a mean 0.61 Å, r²SCAN is off by 21% (the mark was a third), with the right sign in 219 of the 222 over 0.1 Å. Other pairs are unchecked."}, {"for": ["Tc"], "about": "All-electron calculations in PySCF, spin-unrestricted, with scalar relativity (spin-free X2C), Gaussian nuclei, density fitting and no spin–orbit coupling. The basis is Dyall's uncontracted all-electron triple-zeta one, to which we added even-tempered diffuse functions, and d and f functions in its gaps. It has no counterpoise correction. Of the functionals, r²SCAN is the main one, and only ωB97M-V has a term for dispersion. At each distance r²SCAN searched the spins and the numbers of filled σ, π, δ and φ orbitals, in the like double-zeta basis, with real orbitals and the symmetry C2v. It moved one electron at a time, tried the neighbouring distances' configurations and orbitals, and tried opposite spins on the two atoms. The other methods ranked up to twelve of its configurations within 2 eV of its lowest, in that basis. Its own lowest few and each of theirs were then run in the triple-zeta basis, where each method gives its lowest. They all start from r²SCAN's orbitals, so they can miss a state that it puts higher or lacks, as where Hartree–Fock would part the two spins further, or slide into another of the same symmetry. No solution's stability was tested, so one may be a saddle point, and too high. For each free atom, up to eight within 2 eV were run in every method. A d-block atom was also run from every high-spin filling of its s and d orbitals, and of their hybrids. Under about 100 eV, Hartree–Fock then made a like search of its own for the pair, and gives the lower of its two results. MP2 and CCSD(T) weren't run on that search's states. Since r²SCAN doesn't keep Tc's d⁵s², every method, with MP2 and CCSD(T), was also run under about 15 eV from the free atoms' Hartree–Fock orbitals, with Tc in that state and any spins opposed, and gives its lowest result. The turning point of a head-on collision with that energy in the centre-of-mass frame, by interpolating each method's energies. MP2 and CCSD(T) freeze the inner shells of heavy pairs. Hartree–Fock has no correlation, so it's also tallied apart. Pairs of noble gases missed our check against 26 curves of 14 pairs, which were fitted to the scattering of fast beams between 1954 and 1974, and mostly come from one review (Leonas, Sov. Phys. Usp. 15, 266 (1973)). At the middles of those curves, from 0.4 to 78 eV, r²SCAN's closest approach is off by a mean 5.4% (the mark was 5%, the signed mean is +3.7% and the worst 13%), CCSD(T)'s by 5.4% and the ZBL formula's by 9.7%. In its changes between pairs, of a mean 0.61 Å, r²SCAN is off by 21% (the mark was a third), with the right sign in 219 of the 222 over 0.1 Å. Other pairs are unchecked."}], "members": [{"member": "H", "r²SCAN": 0.089, "LDA": 0.089, "PBE0": 0.089, "ωB97M-V": 0.089, "Hartree–Fock": 0.089, "MP2": 0.089, "CCSD(T)": 0.089}, {"member": "He", "r²SCAN": 0.139, "LDA": 0.139, "PBE0": 0.139, "ωB97M-V": 0.139, "Hartree–Fock": 0.139, "MP2": 0.139, "CCSD(T)": 0.139}, {"member": "Li", "r²SCAN": 0.173, "LDA": 0.173, "PBE0": 0.173, "ωB97M-V": 0.173, "Hartree–Fock": 0.173, "MP2": 0.173, "CCSD(T)": 0.173}, {"member": "Be", "r²SCAN": 0.2, "LDA": 0.199, "PBE0": 0.2, "ωB97M-V": 0.2, "Hartree–Fock": 0.2, "MP2": 0.2, "CCSD(T)": 0.2}, {"member": "B", "r²SCAN": 0.222, "LDA": 0.222, "PBE0": 0.222, "ωB97M-V": 0.222, "Hartree–Fock": 0.222, "MP2": 0.222, "CCSD(T)": 0.222}, {"member": "C", "r²SCAN": 0.244, "LDA": 0.243, "PBE0": 0.244, "ωB97M-V": 0.244, "Hartree–Fock": 0.244, "MP2": 0.244, "CCSD(T)": 0.244}, {"member": "N", "r²SCAN": 0.264, "LDA": 0.263, "PBE0": 0.264, "ωB97M-V": 0.264, "Hartree–Fock": 0.264, "MP2": 0.264, "CCSD(T)": 0.264}, {"member": "O", "r²SCAN": 0.28, "LDA": 0.28, "PBE0": 0.28, "ωB97M-V": 0.28, "Hartree–Fock": 0.28, "MP2": 0.28, "CCSD(T)": 0.28}, {"member": "F", "r²SCAN": 0.295, "LDA": 0.294, "PBE0": 0.295, "ωB97M-V": 0.295, "Hartree–Fock": 0.295, "MP2": 0.295, "CCSD(T)": 0.295}, {"member": "Ne", "r²SCAN": 0.308, "LDA": 0.307, "PBE0": 0.308, "ωB97M-V": 0.308, "Hartree–Fock": 0.308, "MP2": 0.308, "CCSD(T)": 0.308}, {"member": "Na", "r²SCAN": 0.318, "LDA": 0.317, "PBE0": 0.318, "ωB97M-V": 0.318, "Hartree–Fock": 0.318, "MP2": 0.318, "CCSD(T)": 0.318}, {"member": "Mg", "r²SCAN": 0.327, "LDA": 0.326, "PBE0": 0.326, "ωB97M-V": 0.327, "Hartree–Fock": 0.327, "MP2": 0.327, "CCSD(T)": 0.327}, {"member": "Al", "r²SCAN": 0.334, "LDA": 0.334, "PBE0": 0.334, "ωB97M-V": 0.334, "Hartree–Fock": 0.335, "MP2": 0.334, "CCSD(T)": 0.334}, {"member": "Si", "r²SCAN": 0.342, "LDA": 0.341, "PBE0": 0.341, "ωB97M-V": 0.342, "Hartree–Fock": 0.342, "MP2": 0.342, "CCSD(T)": 0.342}, {"member": "P", "r²SCAN": 0.35, "LDA": 0.349, "PBE0": 0.349, "ωB97M-V": 0.35, "Hartree–Fock": 0.35, "MP2": 0.35, "CCSD(T)": 0.35}, {"member": "S", "r²SCAN": 0.358, "LDA": 0.357, "PBE0": 0.358, "ωB97M-V": 0.358, "Hartree–Fock": 0.358, "MP2": 0.358, "CCSD(T)": 0.358}, {"member": "Cl", "r²SCAN": 0.367, "LDA": 0.366, "PBE0": 0.367, "ωB97M-V": 0.367, "Hartree–Fock": 0.367, "MP2": 0.367, "CCSD(T)": 0.367}, {"member": "K", "r²SCAN": 0.384, "LDA": 0.383, "PBE0": 0.384, "ωB97M-V": 0.384, "Hartree–Fock": 0.385, "MP2": 0.384, "CCSD(T)": 0.384}, {"member": "Ca", "r²SCAN": 0.39, "LDA": 0.389, "PBE0": 0.39, "ωB97M-V": 0.39, "Hartree–Fock": 0.391, "MP2": 0.39, "CCSD(T)": 0.391}, {"member": "Sc", "r²SCAN": 0.394, "LDA": 0.393, "PBE0": 0.394, "ωB97M-V": 0.395, "Hartree–Fock": 0.395, "MP2": 0.394, "CCSD(T)": 0.395}, {"member": "Ti", "r²SCAN": 0.397, "LDA": 0.396, "PBE0": 0.397, "ωB97M-V": 0.398, "Hartree–Fock": 0.398, "MP2": 0.397, "CCSD(T)": 0.398}, {"member": "V", "r²SCAN": 0.4, "LDA": 0.399, "PBE0": 0.4, "ωB97M-V": 0.4, "Hartree–Fock": 0.401, "MP2": 0.4, "CCSD(T)": 0.4}, {"member": "Cr", "r²SCAN": 0.402, "LDA": 0.401, "PBE0": 0.402, "ωB97M-V": 0.402, "Hartree–Fock": 0.403, "MP2": 0.402, "CCSD(T)": 0.402}, {"member": "Mn", "r²SCAN": 0.403, "LDA": 0.402, "PBE0": 0.403, "ωB97M-V": 0.403, "Hartree–Fock": 0.404, "MP2": 0.403, "CCSD(T)": 0.403}, {"member": "Fe", "r²SCAN": 0.404, "LDA": 0.403, "PBE0": 0.404, "ωB97M-V": 0.404, "Hartree–Fock": 0.404, "MP2": 0.404, "CCSD(T)": 0.404}, {"member": "Co", "r²SCAN": 0.406, "LDA": 0.405, "PBE0": 0.406, "ωB97M-V": 0.406, "Hartree–Fock": 0.406, "MP2": 0.406, "CCSD(T)": 0.406}, {"member": "Ni", "r²SCAN": 0.408, "LDA": 0.408, "PBE0": 0.408, "ωB97M-V": 0.408, "Hartree–Fock": 0.408, "MP2": 0.408, "CCSD(T)": 0.408}, {"member": "Cu", "r²SCAN": 0.412, "LDA": 0.412, "PBE0": 0.412, "ωB97M-V": 0.413, "Hartree–Fock": 0.412, "MP2": 0.413, "CCSD(T)": 0.413}, {"member": "Zn", "r²SCAN": 0.418, "LDA": 0.417, "PBE0": 0.418, "ωB97M-V": 0.418, "Hartree–Fock": 0.418, "MP2": 0.418, "CCSD(T)": 0.418}, {"member": "Ga", "r²SCAN": 0.424, "LDA": 0.423, "PBE0": 0.424, "ωB97M-V": 0.424, "Hartree–Fock": 0.424, "MP2": 0.424, "CCSD(T)": 0.424}, {"member": "Ge", "r²SCAN": 0.429, "LDA": 0.429, "PBE0": 0.429, "ωB97M-V": 0.43, "Hartree–Fock": 0.43, "MP2": 0.43, "CCSD(T)": 0.43}, {"member": "As", "r²SCAN": 0.435, "LDA": 0.434, "PBE0": 0.435, "ωB97M-V": 0.435, "Hartree–Fock": 0.435, "MP2": 0.435, "CCSD(T)": 0.435}, {"member": "Se", "r²SCAN": 0.44, "LDA": 0.439, "PBE0": 0.44, "ωB97M-V": 0.44, "Hartree–Fock": 0.44, "MP2": 0.44, "CCSD(T)": 0.44}, {"member": "Br", "r²SCAN": 0.446, "LDA": 0.445, "PBE0": 0.445, "ωB97M-V": 0.446, "Hartree–Fock": 0.446, "MP2": 0.446, "CCSD(T)": 0.446}, {"member": "Kr", "r²SCAN": 0.452, "LDA": 0.451, "PBE0": 0.451, "ωB97M-V": 0.452, "Hartree–Fock": 0.452, "MP2": 0.452, "CCSD(T)": 0.452}, {"member": "Rb", "r²SCAN": 0.457, "LDA": 0.456, "PBE0": 0.457, "ωB97M-V": 0.457, "Hartree–Fock": 0.457, "MP2": 0.457, "CCSD(T)": 0.457}, {"member": "Sr", "r²SCAN": 0.461, "LDA": 0.46, "PBE0": 0.461, "ωB97M-V": 0.461, "Hartree–Fock": 0.462, "MP2": 0.461, "CCSD(T)": 0.461}, {"member": "Y", "r²SCAN": 0.464, "LDA": 0.463, "PBE0": 0.464, "ωB97M-V": 0.465, "Hartree–Fock": 0.465, "MP2": 0.465, "CCSD(T)": 0.465}, {"member": "Zr", "r²SCAN": 0.467, "LDA": 0.466, "PBE0": 0.467, "ωB97M-V": 0.467, "Hartree–Fock": 0.468, "MP2": 0.467, "CCSD(T)": 0.468}, {"member": "Nb", "r²SCAN": 0.471, "LDA": 0.469, "PBE0": 0.47, "ωB97M-V": 0.471, "Hartree–Fock": 0.471, "MP2": 0.471, "CCSD(T)": 0.471}, {"member": "Tc", "r²SCAN": 0.476, "LDA": 0.475, "PBE0": 0.476, "ωB97M-V": 0.476, "Hartree–Fock": 0.477, "MP2": 0.476, "CCSD(T)": 0.477}, {"member": "Ru", "r²SCAN": 0.479, "LDA": 0.478, "PBE0": 0.479, "ωB97M-V": 0.479, "Hartree–Fock": 0.479, "MP2": 0.479, "CCSD(T)": 0.479}, {"member": "Rh", "r²SCAN": 0.482, "LDA": 0.481, "PBE0": 0.481, "ωB97M-V": 0.482, "Hartree–Fock": 0.482, "MP2": 0.482, "CCSD(T)": 0.482}, {"member": "Pd", "r²SCAN": 0.485, "LDA": 0.484, "PBE0": 0.484, "ωB97M-V": 0.485, "Hartree–Fock": 0.485, "MP2": 0.485, "CCSD(T)": 0.485}, {"member": "Ag", "r²SCAN": 0.489, "LDA": 0.488, "PBE0": 0.488, "ωB97M-V": 0.489, "Hartree–Fock": 0.489, "MP2": 0.489, "CCSD(T)": 0.489}, {"member": "Cd", "r²SCAN": 0.492, "LDA": 0.491, "PBE0": 0.492, "ωB97M-V": 0.492, "Hartree–Fock": 0.493, "MP2": 0.493, "CCSD(T)": 0.493}, {"member": "In", "r²SCAN": 0.495, "LDA": 0.494, "PBE0": 0.495, "ωB97M-V": 0.496, "Hartree–Fock": 0.496, "MP2": 0.496, "CCSD(T)": 0.496}, {"member": "Sn", "r²SCAN": 0.498, "LDA": 0.497, "PBE0": 0.498, "ωB97M-V": 0.498, "Hartree–Fock": 0.499, "MP2": 0.498, "CCSD(T)": 0.498}, {"member": "Sb", "r²SCAN": 0.5, "LDA": 0.499, "PBE0": 0.5, "ωB97M-V": 0.5, "Hartree–Fock": 0.501, "MP2": 0.5, "CCSD(T)": 0.5}, {"member": "Te", "r²SCAN": 0.502, "LDA": 0.501, "PBE0": 0.502, "ωB97M-V": 0.502, "Hartree–Fock": 0.503, "MP2": 0.502, "CCSD(T)": 0.503}, {"member": "I", "r²SCAN": 0.505, "LDA": 0.504, "PBE0": 0.505, "ωB97M-V": 0.505, "Hartree–Fock": 0.506, "MP2": 0.505, "CCSD(T)": 0.506}, {"member": "Xe", "r²SCAN": 0.508, "LDA": 0.507, "PBE0": 0.508, "ωB97M-V": 0.509, "Hartree–Fock": 0.509, "MP2": 0.509, "CCSD(T)": 0.509}, {"member": "Cs", "r²SCAN": 0.51, "LDA": 0.509, "PBE0": 0.51, "ωB97M-V": 0.51, "Hartree–Fock": 0.511, "MP2": 0.511, "CCSD(T)": 0.511}, {"member": "Ba", "r²SCAN": 0.51, "LDA": 0.508, "PBE0": 0.51, "ωB97M-V": 0.51, "Hartree–Fock": 0.512, "MP2": 0.511, "CCSD(T)": 0.511}, {"member": "La", "r²SCAN": 0.508, "LDA": 0.507, "PBE0": 0.508, "ωB97M-V": 0.509, "Hartree–Fock": 0.51, "MP2": 0.51, "CCSD(T)": 0.51}, {"member": "Lu", "r²SCAN": 0.505, "LDA": 0.504, "PBE0": 0.505, "ωB97M-V": 0.505, "Hartree–Fock": 0.505, "MP2": 0.505, "CCSD(T)": 0.505}, {"member": "Hf", "r²SCAN": 0.507, "LDA": 0.506, "PBE0": 0.507, "ωB97M-V": 0.507, "Hartree–Fock": 0.507, "MP2": 0.506, "CCSD(T)": 0.507}, {"member": "Ta", "r²SCAN": 0.509, "LDA": 0.509, "PBE0": 0.509, "ωB97M-V": 0.51, "Hartree–Fock": 0.51, "MP2": 0.509, "CCSD(T)": 0.509}, {"member": "W", "r²SCAN": 0.512, "LDA": 0.511, "PBE0": 0.512, "ωB97M-V": 0.512, "Hartree–Fock": 0.512, "MP2": 0.511, "CCSD(T)": 0.512}, {"member": "Re", "r²SCAN": 0.515, "LDA": 0.514, "PBE0": 0.515, "ωB97M-V": 0.515, "Hartree–Fock": 0.515}, {"member": "Os", "r²SCAN": 0.517, "LDA": 0.517, "PBE0": 0.517, "ωB97M-V": 0.518, "Hartree–Fock": 0.518}, {"member": "Ir", "r²SCAN": 0.521, "LDA": 0.52, "PBE0": 0.52, "ωB97M-V": 0.521, "Hartree–Fock": 0.521, "MP2": 0.52, "CCSD(T)": 0.52}, {"member": "Pt", "r²SCAN": 0.524, "LDA": 0.523, "PBE0": 0.524, "ωB97M-V": 0.524, "Hartree–Fock": 0.524, "MP2": 0.524, "CCSD(T)": 0.524}, {"member": "Au", "r²SCAN": 0.529, "LDA": 0.528, "PBE0": 0.529, "ωB97M-V": 0.529, "Hartree–Fock": 0.529, "MP2": 0.528, "CCSD(T)": 0.528}, {"member": "Hg", "r²SCAN": 0.534, "LDA": 0.533, "PBE0": 0.533, "ωB97M-V": 0.534, "Hartree–Fock": 0.534, "MP2": 0.534, "CCSD(T)": 0.534}, {"member": "Tl", "r²SCAN": 0.537, "LDA": 0.536, "PBE0": 0.537, "ωB97M-V": 0.537, "Hartree–Fock": 0.538, "MP2": 0.538, "CCSD(T)": 0.538}, {"member": "Pb", "r²SCAN": 0.54, "LDA": 0.539, "PBE0": 0.54, "ωB97M-V": 0.54, "Hartree–Fock": 0.541, "MP2": 0.54, "CCSD(T)": 0.54}, {"member": "Bi", "r²SCAN": 0.543, "LDA": 0.542, "PBE0": 0.543, "ωB97M-V": 0.543, "Hartree–Fock": 0.544, "MP2": 0.543, "CCSD(T)": 0.543}], "agreement": {"margin": 0.005, "all methods but Hartree–Fock": {"on_each_member's_sign": {"agree": 68, "disagree": 0}, "on_each_pair's_order": {"agree": 2180, "disagree": 0, "too_close_to_tell": 98}}, "all methods": {"on_each_member's_sign": {"agree": 68, "disagree": 0}, "on_each_pair's_order": {"agree": 2177, "disagree": 0, "too_close_to_tell": 101}}, "LDA against r²SCAN": {"on_each_member's_sign": {"agree": 68, "disagree": 0}, "on_each_pair's_order": {"agree": 2188, "disagree": 0, "too_close_to_tell": 90}, "mean_difference": -0.000868, "mean_absolute_difference_as_percent_of_the_mean_size": 0.2, "mean_absolute_difference_in_changes_between_members_as_percent_of_their_mean_size": 0.3}, "PBE0 against r²SCAN": {"on_each_member's_sign": {"agree": 68, "disagree": 0}, "on_each_pair's_order": {"agree": 2187, "disagree": 0, "too_close_to_tell": 91}, "mean_difference": -0.000162, "mean_absolute_difference_as_percent_of_the_mean_size": 0.0, "mean_absolute_difference_in_changes_between_members_as_percent_of_their_mean_size": 0.2}, "ωB97M-V against r²SCAN": {"on_each_member's_sign": {"agree": 68, "disagree": 0}, "on_each_pair's_order": {"agree": 2186, "disagree": 0, "too_close_to_tell": 92}, "mean_difference": 0.000147, "mean_absolute_difference_as_percent_of_the_mean_size": 0.0, "mean_absolute_difference_in_changes_between_members_as_percent_of_their_mean_size": 0.2}, "MP2 against r²SCAN": {"on_each_member's_sign": {"agree": 66, "disagree": 0}, "on_each_pair's_order": {"agree": 2060, "disagree": 0, "too_close_to_tell": 85}, "mean_difference": 0.000106, "mean_absolute_difference_as_percent_of_the_mean_size": 0.1, "mean_absolute_difference_in_changes_between_members_as_percent_of_their_mean_size": 0.4}, "CCSD(T) against r²SCAN": {"on_each_member's_sign": {"agree": 66, "disagree": 0}, "on_each_pair's_order": {"agree": 2057, "disagree": 0, "too_close_to_tell": 88}, "mean_difference": 0.000242, "mean_absolute_difference_as_percent_of_the_mean_size": 0.1, "mean_absolute_difference_in_changes_between_members_as_percent_of_their_mean_size": 0.4}, "Hartree–Fock against r²SCAN": {"on_each_member's_sign": {"agree": 68, "disagree": 0}, "on_each_pair's_order": {"agree": 2185, "disagree": 0, "too_close_to_tell": 93}, "mean_difference": 0.000441, "mean_absolute_difference_as_percent_of_the_mean_size": 0.1, "mean_absolute_difference_in_changes_between_members_as_percent_of_their_mean_size": 0.5}}}]}